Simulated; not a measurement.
{"material": "amorphous Zn₀.₉Sc₀.₁O₁.₀₅ on 4H-SiC", "family": "amorphous insulators on GaN and silicon carbide", "design": {"channel": "4H-SiC", "host": "Zn", "guest": "Sc", "share": 0.1, "nitrogen": 0}, "what": "one periodic stack of amorphous Zn₀.₉Sc₀.₁O₁.₀₅ and 4H-SiC(0001), with two interfaces", "formula": "Sc6Zn56C120H24O77Si120", "method": "Quenched from the melt with the learned potential PET-MAD, and partly relaxed in r²SCAN with the channel's inner planes held. The barriers use this stack's line-up, HSE06 edges for the channel, and dielectric-dependent PBE0 edges for the vibrating glass. The channel is two mirrored halves, whose backs are capped with hydrogen and face each other across a gap.", "check_against_measurements": {"summary": "Barriers for holes were compared with 18 photoemission values from three groups, mostly of simple oxides on GaN. A change of insulator within one group's values was 0.63 eV off, against 1.03 eV for predicting no change, but among the metal oxides alone it was hardly better than predicting no change. Barriers for electrons failed the same check (1.6 eV off, no better than no change), and oxynitrides, the interface's own dipole and the other properties are unchecked.", "properties": {"barrier for holes": {"bar": "missed, with an error in a change of 0.63 eV, where 0.5 was allowed and predicting no change gives 1.03", "least_change_taken_as_resolved": "0.65 eV"}}, "failed": {"barrier for electrons": "an error in a change of 1.63 eV, against a bar of 0.50 and 1.60 for predicting no change"}}, "known_limit": "Against 12 measured cases on GaN and SiC, ten of this method's conduction edges were within about 0.8 eV, as often high as low. MgO's was about 3 eV too low, and that of an oxide of Al and Ti 1.5 eV too high. So a change in the barrier for electrons between insulators was no better than predicting none.", "caveats": ["By our own rule, a cell is partly crystallised if its cations' strongest Bragg peak is over half a perfect crystal's. Glassy ones have 0.15 to 0.4 of it, and some lie between.", "The hybrid's gaps of these glasses can miss those of real films by about 2 eV either way. Silica's is 9.9 eV against a measured 8.9 (Afanas'ev and Stesmans, 2000), and MgO's barriers on GaN are 2.3 eV for holes and 0.1 for electrons, against a measured 1.2 and 2.8 (Supardan and colleagues, 2019)."], "quench_ps": 14.4, "partly_crystallised": false, "strongest_bragg_peak_of_the_cations": 0.2, "barriers_ev": {"electrons": -1.71, "holes": 1.726}, "r2scan_gap_at_one_k_point_ev": 1.205, "largest_force_left_ev_angstrom": 0.05, "structure_from_learned_potential": {"lattice_angstrom": [[9.228, 5.328, 0.0], [-9.228, 5.328, 0.0], [0.0, 0.0, 48.874]], "sites_fractional": [["Si", 0.0013, 0.5014, 0.5604], ["Si", 0.1689, 0.8389, 0.5611], ["Si", 0.0007, 0.0026, 0.5623], ["Si", 0.1667, 0.3321, 0.5618], ["Si", 0.3301, 0.6644, 0.5606], ["Si", 0.3344, 0.1683, 0.5609], ["Si", 0.5027, 0.5042, 0.561], ["Si", 0.6665, 0.833, 0.5607], ["Si", 0.4996, 0.9997, 0.5612], ["Si", 0.6672, 0.335, 0.5612], ["Si", 0.8354, 0.668, 0.5597], ["Si", 0.8315, 0.167, 0.5619], ["C", 0.1662, 0.6692, 0.5481], ["C", 0.335, 0.0023, 0.548], ["C", 0.1668, 0.1668, 0.5483], ["C", 0.3328, 0.4992, 0.5483], ["C", 0.4986, 0.8321, 0.5481], ["C", 0.5008, 0.3355, 0.5483], ["C", 0.6684, 0.6684, 0.5474], ["C", 0.8338, 0.0018, 0.5489], ["C", 0.6665, 0.1673, 0.5485], ["C", 0.8343, 0.4999, 0.5477], ["C", 0.0015, 0.8371, 0.548], ["C", 0.9996, 0.333, 0.5486], ["Si", 0.1664, 0.6673, 0.5093], ["Si", 0.3335, 0.0003, 0.5094], ["Si", 0.1665, 0.1666, 0.5096], ["Si", 0.3331, 0.4995, 0.5095], ["Si", 0.4996, 0.833, 0.5094], ["Si", 0.5, 0.3336, 0.5095], ["Si", 0.6667, 0.6669, 0.5091], ["Si", 0.8337, 0.0005, 0.5098], ["Si", 0.6667, 0.1667, 0.5096], ["Si", 0.8334, 0.4997, 0.5092], ["Si", 0.0004, 0.8345, 0.5094], ["Si", 0.9997, 0.333, 0.5096], ["C", 0.1667, 0.5, 0.4964], ["C", 0.3333, 0.8333, 0.4964], ["C", 0.1667, 1.0, 0.4964], ["C", 0.3333, 0.3333, 0.4964], ["C", 0.5, 0.6667, 0.4964], ["C", 0.5, 0.1667, 0.4964], ["C", 0.6667, 0.5, 0.4964], ["C", 0.8333, 0.8333, 0.4964], ["C", 0.6667, 1.0, 0.4964], ["C", 0.8333, 0.3333, 0.4964], ["C", 0.0, 0.6667, 0.4964], ["C", 0.0, 0.1667, 0.4964], ["Si", 0.1667, 0.5, 0.4577], ["Si", 0.3333, 0.8333, 0.4577], ["Si", 0.1667, 1.0, 0.4577], ["Si", 0.3333, 0.3333, 0.4577], ["Si", 0.5, 0.6667, 0.4577], ["Si", 0.5, 0.1667, 0.4577], ["Si", 0.6667, 0.5, 0.4577], ["Si", 0.8333, 0.8333, 0.4577], ["Si", 0.6667, 1.0, 0.4577], ["Si", 0.8333, 0.3333, 0.4577], ["Si", 0.0, 0.6667, 0.4577], ["Si", 0.0, 0.1667, 0.4577], ["C", 0.1667, 0.6667, 0.4448], ["C", 0.3333, 0.0, 0.4448], ["C", 0.1667, 0.1667, 0.4448], ["C", 0.3333, 0.5, 0.4448], ["C", 0.5, 0.8333, 0.4448], ["C", 0.5, 0.3333, 0.4448], ["C", 0.6667, 0.6667, 0.4448], ["C", 0.8333, 0.0, 0.4448], ["C", 0.6667, 0.1667, 0.4448], ["C", 0.8333, 0.5, 0.4448], ["C", 0.0, 0.8333, 0.4448], ["C", 0.0, 0.3333, 0.4448], ["Si", 0.1667, 0.6667, 0.4061], ["Si", 0.3333, 0.0, 0.4061], ["Si", 0.1667, 0.1667, 0.4061], ["Si", 0.3333, 0.5, 0.4061], ["Si", 0.5, 0.8333, 0.4061], ["Si", 0.5, 0.3333, 0.4061], ["Si", 0.6667, 0.6667, 0.4061], ["Si", 0.8333, 0.0, 0.4061], ["Si", 0.6667, 0.1667, 0.4061], ["Si", 0.8333, 0.5, 0.4061], ["Si", 0.0, 0.8333, 0.4061], ["Si", 0.0, 0.3333, 0.4061], ["C", 1.0, 0.5, 0.3934], ["C", 0.1667, 0.8333, 0.3934], ["C", 0.0, 0.0, 0.3934], ["C", 0.1667, 0.3333, 0.3934], ["C", 0.3333, 0.6667, 0.3934], ["C", 0.3333, 0.1667, 0.3934], ["C", 0.5, 0.5, 0.3934], ["C", 0.6667, 0.8333, 0.3934], ["C", 0.5, 1.0, 0.3934], ["C", 0.6667, 0.3333, 0.3934], ["C", 0.8333, 0.6667, 0.3934], ["C", 0.8333, 0.1667, 0.3934], ["Si", 1.0, 0.5, 0.3546], ["Si", 0.1667, 0.8333, 0.3546], ["Si", 0.0, 0.0, 0.3546], ["Si", 0.1667, 0.3333, 0.3546], ["Si", 0.3333, 0.6667, 0.3546], ["Si", 0.3333, 0.1667, 0.3546], ["Si", 0.5, 0.5, 0.3546], ["Si", 0.6667, 0.8333, 0.3546], ["Si", 0.5, 1.0, 0.3546], ["Si", 0.6667, 0.3333, 0.3546], ["Si", 0.8333, 0.6667, 0.3546], ["Si", 0.8333, 0.1667, 0.3546], ["C", 0.1667, 0.6667, 0.3417], ["C", 0.3333, 0.0, 0.3417], ["C", 0.1667, 0.1667, 0.3417], ["C", 0.3333, 0.5, 0.3417], ["C", 0.5, 0.8333, 0.3417], ["C", 0.5, 0.3333, 0.3417], ["C", 0.6667, 0.6667, 0.3417], ["C", 0.8333, 0.0, 0.3417], ["C", 0.6667, 0.1667, 0.3417], ["C", 0.8333, 0.5, 0.3417], ["C", 0.0, 0.8333, 0.3417], ["C", 0.0, 0.3333, 0.3417], ["H", 0.1667, 0.6667, 0.3198], ["H", 0.3333, 0.0, 0.3198], ["H", 0.1667, 0.1667, 0.3198], ["H", 0.3333, 0.5, 0.3198], ["H", 0.5, 0.8333, 0.3198], ["H", 0.5, 0.3333, 0.3198], ["H", 0.6667, 0.6667, 0.3198], ["H", 0.8333, 0.0, 0.3198], ["H", 0.6667, 0.1667, 0.3198], ["H", 0.8333, 0.5, 0.3198], ["H", 0.0, 0.8333, 0.3198], ["H", 0.0, 0.3333, 0.3198], ["Si", 0.9986, 0.4968, 0.0004], ["Si", 0.166, 0.8322, 0.9997], ["Si", 0.0006, 0.9999, 0.9997], ["Si", 0.168, 0.3333, 0.0003], ["Si", 0.3328, 0.6659, 0.999], ["Si", 0.3364, 0.1696, 0.0002], ["Si", 0.505, 0.5023, 0.0004], ["Si", 0.6687, 0.8317, 0.9997], ["Si", 0.5003, 0.9985, 0.9997], ["Si", 0.6663, 0.3308, 0.9995], ["Si", 0.8371, 0.6665, 0.9995], ["Si", 0.8314, 0.1628, 0.9994], ["C", 0.166, 0.6655, 0.0126], ["C", 0.3337, 0.0002, 0.0121], ["C", 0.1683, 0.1668, 0.0127], ["C", 0.3351, 0.5006, 0.0124], ["C", 0.5005, 0.832, 0.0122], ["C", 0.5018, 0.3338, 0.0129], ["C", 0.6707, 0.6674, 0.0129], ["C", 0.834, 0.9994, 0.0126], ["C", 0.6667, 0.1647, 0.0127], ["C", 0.8328, 0.4982, 0.0127], ["C", 0.0013, 0.8338, 0.0127], ["C", 0.9991, 0.3302, 0.0125], ["Si", 0.1665, 0.6666, 0.0513], ["Si", 0.3333, 0.0, 0.0513], ["Si", 0.167, 0.1667, 0.0515], ["Si", 0.3336, 0.5003, 0.0513], ["Si", 0.5, 0.8331, 0.0511], ["Si", 0.5003, 0.3334, 0.0515], ["Si", 0.6676, 0.6669, 0.0514], ["Si", 0.8334, 1.0, 0.0513], ["Si", 0.6668, 0.1662, 0.0513], ["Si", 0.833, 0.4997, 0.0514], ["Si", 0.0001, 0.8334, 0.0514], ["Si", 0.9996, 0.3325, 0.0514], ["C", 0.1667, 0.5, 0.0643], ["C", 0.3333, 0.8333, 0.0643], ["C", 0.1667, 1.0, 0.0643], ["C", 0.3333, 0.3333, 0.0643], ["C", 0.5, 0.6667, 0.0643], ["C", 0.5, 0.1667, 0.0643], ["C", 0.6667, 0.5, 0.0643], ["C", 0.8333, 0.8333, 0.0643], ["C", 0.6667, 1.0, 0.0643], ["C", 0.8333, 0.3333, 0.0643], ["C", 0.0, 0.6667, 0.0643], ["C", 0.0, 0.1667, 0.0643], ["Si", 0.1667, 0.5, 0.103], ["Si", 0.3333, 0.8333, 0.103], ["Si", 0.1667, 1.0, 0.103], ["Si", 0.3333, 0.3333, 0.103], ["Si", 0.5, 0.6667, 0.103], ["Si", 0.5, 0.1667, 0.103], ["Si", 0.6667, 0.5, 0.103], ["Si", 0.8333, 0.8333, 0.103], ["Si", 0.6667, 1.0, 0.103], ["Si", 0.8333, 0.3333, 0.103], ["Si", 0.0, 0.6667, 0.103], ["Si", 0.0, 0.1667, 0.103], ["C", 0.1667, 0.6667, 0.1159], ["C", 0.3333, 0.0, 0.1159], ["C", 0.1667, 0.1667, 0.1159], ["C", 0.3333, 0.5, 0.1159], ["C", 0.5, 0.8333, 0.1159], ["C", 0.5, 0.3333, 0.1159], ["C", 0.6667, 0.6667, 0.1159], ["C", 0.8333, 0.0, 0.1159], ["C", 0.6667, 0.1667, 0.1159], ["C", 0.8333, 0.5, 0.1159], ["C", 0.0, 0.8333, 0.1159], ["C", 0.0, 0.3333, 0.1159], ["Si", 0.1667, 0.6667, 0.1546], ["Si", 0.3333, 0.0, 0.1546], ["Si", 0.1667, 0.1667, 0.1546], ["Si", 0.3333, 0.5, 0.1546], ["Si", 0.5, 0.8333, 0.1546], ["Si", 0.5, 0.3333, 0.1546], ["Si", 0.6667, 0.6667, 0.1546], ["Si", 0.8333, 0.0, 0.1546], ["Si", 0.6667, 0.1667, 0.1546], ["Si", 0.8333, 0.5, 0.1546], ["Si", 0.0, 0.8333, 0.1546], ["Si", 0.0, 0.3333, 0.1546], ["C", 1.0, 0.5, 0.1673], ["C", 0.1667, 0.8333, 0.1673], ["C", 0.0, 0.0, 0.1673], ["C", 0.1667, 0.3333, 0.1673], ["C", 0.3333, 0.6667, 0.1673], ["C", 0.3333, 0.1667, 0.1673], ["C", 0.5, 0.5, 0.1673], ["C", 0.6667, 0.8333, 0.1673], ["C", 0.5, 1.0, 0.1673], ["C", 0.6667, 0.3333, 0.1673], ["C", 0.8333, 0.6667, 0.1673], ["C", 0.8333, 0.1667, 0.1673], ["Si", 1.0, 0.5, 0.2061], ["Si", 0.1667, 0.8333, 0.2061], ["Si", 0.0, 0.0, 0.2061], ["Si", 0.1667, 0.3333, 0.2061], ["Si", 0.3333, 0.6667, 0.2061], ["Si", 0.3333, 0.1667, 0.2061], ["Si", 0.5, 0.5, 0.2061], ["Si", 0.6667, 0.8333, 0.2061], ["Si", 0.5, 1.0, 0.2061], ["Si", 0.6667, 0.3333, 0.2061], ["Si", 0.8333, 0.6667, 0.2061], ["Si", 0.8333, 0.1667, 0.2061], ["C", 0.1667, 0.6667, 0.219], ["C", 0.3333, 0.0, 0.219], ["C", 0.1667, 0.1667, 0.219], ["C", 0.3333, 0.5, 0.219], ["C", 0.5, 0.8333, 0.219], ["C", 0.5, 0.3333, 0.219], ["C", 0.6667, 0.6667, 0.219], ["C", 0.8333, 0.0, 0.219], ["C", 0.6667, 0.1667, 0.219], ["C", 0.8333, 0.5, 0.219], ["C", 0.0, 0.8333, 0.219], ["C", 0.0, 0.3333, 0.219], ["H", 0.1667, 0.6667, 0.2409], ["H", 0.3333, 0.0, 0.2409], ["H", 0.1667, 0.1667, 0.2409], ["H", 0.3333, 0.5, 0.2409], ["H", 0.5, 0.8333, 0.2409], ["H", 0.5, 0.3333, 0.2409], ["H", 0.6667, 0.6667, 0.2409], ["H", 0.8333, 0.0, 0.2409], ["H", 0.6667, 0.1667, 0.2409], ["H", 0.8333, 0.5, 0.2409], ["H", 0.0, 0.8333, 0.2409], ["H", 0.0, 0.3333, 0.2409], ["O", 0.3236, 0.6672, 0.9658], ["Zn", 0.1885, 0.5003, 0.9407], ["Sc", 0.4146, 0.4154, 0.7805], ["Zn", 0.4826, 0.8041, 0.6118], ["O", 0.9685, 0.0208, 0.718], ["Zn", 0.3986, 0.3949, 0.7188], ["Zn", 0.7184, 0.8678, 0.663], ["Zn", 0.5701, 0.015, 0.7732], ["O", 0.629, 0.3513, 0.8512], ["Zn", 0.0434, 0.075, 0.68], ["Zn", 0.1999, 0.5549, 0.7846], ["Zn", 0.2977, 0.4729, 0.8418], ["O", 0.6424, 0.9234, 0.7485], ["Sc", 0.1673, 0.7251, 0.7155], ["O", 0.7491, 0.4629, 0.6928], ["Zn", 0.64, 0.3493, 0.6633], ["Zn", 0.5077, 0.5753, 0.8937], ["O", 0.1819, 0.0419, 0.6556], ["O", 0.6629, 0.3175, 0.9662], ["O", 0.9728, 0.241, 0.752], ["O", 0.8406, 0.4928, 0.9161], ["O", 0.5155, 0.5132, 0.5946], ["O", 0.0059, 0.0073, 0.9663], ["O", 0.286, 0.2049, 0.8697], ["O", 0.2161, 0.9278, 0.7389], ["O", 0.5163, 0.5068, 0.967], ["Zn", 0.0035, 0.8712, 0.7331], ["Zn", 0.4179, 0.769, 0.6712], ["O", 0.0335, 0.3437, 0.6437], ["O", 0.4718, 0.549, 0.7446], ["Zn", 0.0061, 0.1662, 0.9425], ["Zn", 0.588, 0.2882, 0.7877], ["O", 0.171, 0.3342, 0.9665], ["O", 0.5505, 0.174, 0.7529], ["O", 0.1702, 0.6615, 0.7575], ["O", 0.661, 0.8254, 0.5942], ["O", 0.8446, 0.6677, 0.9659], ["Zn", 0.2185, 0.3058, 0.8925], ["Zn", 0.8782, 0.297, 0.7791], ["O", 0.8407, 0.284, 0.8607], ["O", 0.1477, 0.4158, 0.8685], ["Zn", 0.4199, 0.2649, 0.842], ["O", 0.7984, 0.2114, 0.7056], ["O", 0.4967, 0.9944, 0.9659], ["Zn", 0.8405, 0.8937, 0.8985], ["O", 0.9836, 0.8516, 0.8871], ["Zn", 0.6668, 0.9699, 0.943], ["O", 0.6491, 0.1955, 0.9141], ["O", 0.2109, 0.9096, 0.8524], ["O", 0.7188, 0.6873, 0.6517], ["O", 0.213, 0.2863, 0.6941], ["O", 0.3384, 0.5733, 0.652], ["Zn", 0.0136, 0.7802, 0.846], ["O", 0.1681, 0.8496, 0.5946], ["O", 0.4046, 0.2484, 0.8041], ["O", 0.8005, 0.0397, 0.9052], ["Zn", 0.6797, 0.6651, 0.9472], ["Zn", 0.9893, 0.1656, 0.6182], ["Zn", 0.9773, 0.3824, 0.7245], ["O", 0.8895, 0.0549, 0.6566], ["O", 0.5386, 0.0162, 0.8553], ["O", 0.1607, 0.3267, 0.5952], ["O", 0.6674, 0.336, 0.5949], ["Zn", 0.8111, 0.0645, 0.73], ["O", 0.3428, 0.4641, 0.9174], ["O", 0.8256, 0.1561, 0.9651], ["Zn", 0.3718, 0.9328, 0.8332], ["Zn", 0.9535, 0.4516, 0.8376], ["O", 0.0105, 0.7634, 0.7015], ["Zn", 0.2534, 0.8648, 0.7719], ["O", 0.0055, 0.335, 0.9212], ["Zn", 0.6529, 0.5374, 0.8369], ["Zn", 0.3635, 0.1235, 0.7367], ["Zn", 0.1155, 0.2011, 0.7363], ["Zn", 0.9972, 0.649, 0.9452], ["O", 0.0068, 0.0133, 0.5962], ["O", 0.3076, 0.8409, 0.6871], ["Zn", 0.6925, 0.6809, 0.6127], ["Zn", 0.2032, 0.4907, 0.619], ["Zn", 0.5935, 0.011, 0.8912], ["O", 0.8396, 0.667, 0.593], ["O", 0.9903, 0.4866, 0.9668], ["O", 0.9987, 0.48, 0.8002], ["O", 0.5638, 0.7352, 0.6912], ["Sc", 0.201, 0.0128, 0.8872], ["O", 0.5069, 0.8598, 0.9174], ["O", 0.3376, 0.1701, 0.5946], ["O", 0.1577, 0.6572, 0.9207], ["O", 0.7022, 0.6842, 0.9077], ["O", 0.8308, 0.7162, 0.8306], ["O", 0.4657, 0.2552, 0.7047], ["O", 0.2977, 0.2571, 0.7513], ["Zn", 0.4966, 0.1534, 0.9421], ["O", 0.006, 0.5071, 0.5945], ["O", 0.3436, 0.1801, 0.9658], ["Zn", 0.1741, 0.0162, 0.6147], ["Zn", 0.7201, 0.3454, 0.885], ["O", 0.3203, 0.6563, 0.5942], ["Zn", 0.5131, 0.5664, 0.6626], ["O", 0.6288, 0.501, 0.7935], ["Sc", 0.8242, 0.3297, 0.9399], ["O", 0.3011, 0.4836, 0.803], ["O", 0.4972, 0.9884, 0.5944], ["Zn", 0.6718, 0.1851, 0.8369], ["O", 0.9801, 0.5948, 0.8644], ["Sc", 0.6805, 0.3055, 0.7207], ["Zn", 0.5604, 0.7396, 0.7308], ["O", 0.0154, 0.6856, 0.6489], ["Zn", 0.3511, 0.3539, 0.948], ["O", 0.398, 0.9007, 0.7964], ["Zn", 0.9303, 0.2274, 0.8872], ["O", 0.6989, 0.1893, 0.7983], ["Zn", 0.7992, 0.6891, 0.7922], ["O", 0.5695, 0.903, 0.645], ["O", 0.4828, 0.3705, 0.65], ["O", 0.1636, 0.8323, 0.9658], ["Zn", 0.6372, 0.0802, 0.6226], ["O", 0.3137, 0.0006, 0.9206], ["Zn", 0.1738, 0.4335, 0.6752], ["Zn", 0.0976, 0.5463, 0.8881], ["O", 0.7238, 0.25, 0.6455], ["Zn", 0.0073, 0.6802, 0.6115], ["Zn", 0.4964, 0.3392, 0.6112], ["Zn", 0.1687, 0.0128, 0.946], ["Sc", 0.3352, 0.8278, 0.9377], ["Zn", 0.8491, 0.3575, 0.6147], ["O", 0.841, 0.4144, 0.7488], ["O", 0.4852, 0.5276, 0.8559], ["Zn", 0.86, 0.6436, 0.6739], ["Zn", 0.863, 0.2214, 0.668], ["O", 0.8277, 0.1703, 0.5962], ["O", 0.1242, 0.5255, 0.7036], ["Zn", 0.8667, 0.6456, 0.893], ["O", 0.6749, 0.8273, 0.9663], ["Zn", 0.336, 0.2156, 0.673], ["Zn", 0.9619, 0.5912, 0.7679], ["O", 0.1265, 0.1267, 0.9164], ["O", 0.9474, 0.7624, 0.7669], ["Zn", 0.1582, 0.854, 0.667]]}, "structure_after_r2scan": {"lattice_angstrom": [[9.228, 5.328, 0.0], [-9.228, 5.328, 0.0], [0.0, 0.0, 48.874]], "sites_fractional": [["Si", 0.001, 0.5013, 0.5604], ["Si", 0.1681, 0.8383, 0.561], ["Si", 0.9995, 0.0022, 0.5622], ["Si", 0.1662, 0.3317, 0.5616], ["Si", 0.3294, 0.6642, 0.5604], ["Si", 0.3333, 0.1675, 0.5608], ["Si", 0.5017, 0.5043, 0.5609], ["Si", 0.666, 0.8331, 0.5606], ["Si", 0.4986, 0.9994, 0.5609], ["Si", 0.6663, 0.3346, 0.561], ["Si", 0.8346, 0.6674, 0.5598], ["Si", 0.8307, 0.1668, 0.5616], ["C", 0.1657, 0.669, 0.5481], ["C", 0.3342, 0.0018, 0.5479], ["C", 0.1661, 0.1663, 0.5483], ["C", 0.3322, 0.4991, 0.5483], ["C", 0.4981, 0.8321, 0.5481], ["C", 0.4999, 0.3353, 0.5483], ["C", 0.668, 0.6683, 0.5475], ["C", 0.833, 0.0016, 0.5489], ["C", 0.6657, 0.1671, 0.5484], ["C", 0.8338, 0.4997, 0.5478], ["C", 0.0006, 0.8364, 0.5482], ["C", 0.9992, 0.3329, 0.5486], ["Si", 0.1663, 0.6673, 0.5093], ["Si", 0.3333, 0.0002, 0.5093], ["Si", 0.1664, 0.1664, 0.5096], ["Si", 0.333, 0.4994, 0.5095], ["Si", 0.4995, 0.8329, 0.5094], ["Si", 0.4999, 0.3336, 0.5095], ["Si", 0.6668, 0.6669, 0.5091], ["Si", 0.8336, 0.0004, 0.5097], ["Si", 0.6666, 0.1667, 0.5095], ["Si", 0.8333, 0.4996, 0.5092], ["Si", 0.0003, 0.8344, 0.5095], ["Si", 0.9996, 0.3329, 0.5096], ["C", 0.1667, 0.5, 0.4964], ["C", 0.3333, 0.8333, 0.4964], ["C", 0.1667, 1.0, 0.4964], ["C", 0.3333, 0.3333, 0.4964], ["C", 0.5, 0.6667, 0.4964], ["C", 0.5, 0.1667, 0.4964], ["C", 0.6667, 0.5, 0.4964], ["C", 0.8333, 0.8333, 0.4964], ["C", 0.6667, 1.0, 0.4964], ["C", 0.8333, 0.3333, 0.4964], ["C", 0.0, 0.6667, 0.4964], ["C", 0.0, 0.1667, 0.4964], ["Si", 0.1667, 0.5, 0.4577], ["Si", 0.3333, 0.8333, 0.4577], ["Si", 0.1667, 1.0, 0.4577], ["Si", 0.3333, 0.3333, 0.4577], ["Si", 0.5, 0.6667, 0.4577], ["Si", 0.5, 0.1667, 0.4577], ["Si", 0.6667, 0.5, 0.4577], ["Si", 0.8333, 0.8333, 0.4577], ["Si", 0.6667, 1.0, 0.4577], ["Si", 0.8333, 0.3333, 0.4577], ["Si", 0.0, 0.6667, 0.4577], ["Si", 0.0, 0.1667, 0.4577], ["C", 0.1667, 0.6667, 0.4448], ["C", 0.3333, 0.0, 0.4448], ["C", 0.1667, 0.1667, 0.4448], ["C", 0.3333, 0.5, 0.4448], ["C", 0.5, 0.8333, 0.4448], ["C", 0.5, 0.3333, 0.4448], ["C", 0.6667, 0.6667, 0.4448], ["C", 0.8333, 0.0, 0.4448], ["C", 0.6667, 0.1667, 0.4448], ["C", 0.8333, 0.5, 0.4448], ["C", 0.0, 0.8333, 0.4448], ["C", 0.0, 0.3333, 0.4448], ["Si", 0.1667, 0.6667, 0.4061], ["Si", 0.3333, 0.0, 0.4061], ["Si", 0.1667, 0.1667, 0.4061], ["Si", 0.3333, 0.5, 0.4061], ["Si", 0.5, 0.8333, 0.4061], ["Si", 0.5, 0.3333, 0.4061], ["Si", 0.6667, 0.6667, 0.4061], ["Si", 0.8333, 0.0, 0.4061], ["Si", 0.6667, 0.1667, 0.4061], ["Si", 0.8333, 0.5, 0.4061], ["Si", 0.0, 0.8333, 0.4061], ["Si", 0.0, 0.3333, 0.4061], ["C", 1.0, 0.5, 0.3934], ["C", 0.1667, 0.8333, 0.3934], ["C", 0.0, 0.0, 0.3934], ["C", 0.1667, 0.3333, 0.3934], ["C", 0.3333, 0.6667, 0.3934], ["C", 0.3333, 0.1667, 0.3934], ["C", 0.5, 0.5, 0.3934], ["C", 0.6667, 0.8333, 0.3934], ["C", 0.5, 1.0, 0.3934], ["C", 0.6667, 0.3333, 0.3934], ["C", 0.8333, 0.6667, 0.3934], ["C", 0.8333, 0.1667, 0.3934], ["Si", 1.0, 0.5, 0.3546], ["Si", 0.1667, 0.8333, 0.3546], ["Si", 0.0, 0.0, 0.3546], ["Si", 0.1667, 0.3333, 0.3546], ["Si", 0.3333, 0.6667, 0.3546], ["Si", 0.3333, 0.1667, 0.3546], ["Si", 0.5, 0.5, 0.3546], ["Si", 0.6667, 0.8333, 0.3546], ["Si", 0.5, 1.0, 0.3546], ["Si", 0.6667, 0.3333, 0.3546], ["Si", 0.8333, 0.6667, 0.3546], ["Si", 0.8333, 0.1667, 0.3546], ["C", 0.1667, 0.6667, 0.3417], ["C", 0.3333, 0.0, 0.3417], ["C", 0.1667, 0.1667, 0.3417], ["C", 0.3333, 0.5, 0.3417], ["C", 0.5, 0.8333, 0.3417], ["C", 0.5, 0.3333, 0.3417], ["C", 0.6667, 0.6667, 0.3417], ["C", 0.8333, 0.0, 0.3417], ["C", 0.6667, 0.1667, 0.3417], ["C", 0.8333, 0.5, 0.3417], ["C", 0.0, 0.8333, 0.3417], ["C", 0.0, 0.3333, 0.3417], ["H", 0.1667, 0.6667, 0.3198], ["H", 0.3333, 0.0, 0.3198], ["H", 0.1667, 0.1667, 0.3198], ["H", 0.3333, 0.5, 0.3198], ["H", 0.5, 0.8333, 0.3198], ["H", 0.5, 0.3333, 0.3198], ["H", 0.6667, 0.6667, 0.3198], ["H", 0.8333, 0.0, 0.3198], ["H", 0.6667, 0.1667, 0.3198], ["H", 0.8333, 0.5, 0.3198], ["H", 0.0, 0.8333, 0.3198], ["H", 0.0, 0.3333, 0.3198], ["Si", 0.9988, 0.4968, 0.0007], ["Si", 0.1664, 0.8335, 0.0001], ["Si", 0.9989, 0.9987, 0.9997], ["Si", 0.166, 0.3328, 0.0], ["Si", 0.3329, 0.6662, 0.9994], ["Si", 0.3364, 0.1686, 0.0004], ["Si", 0.4999, 0.4978, 0.9994], ["Si", 0.6671, 0.8306, 0.9995], ["Si", 0.5005, 0.998, 0.0], ["Si", 0.6663, 0.331, 0.9998], ["Si", 0.8355, 0.6659, 0.9996], ["Si", 0.8318, 0.1641, 0.9997], ["C", 0.1658, 0.6659, 0.0125], ["C", 0.334, 0.9997, 0.0124], ["C", 0.1675, 0.1663, 0.0124], ["C", 0.3335, 0.4995, 0.0122], ["C", 0.5004, 0.8318, 0.0124], ["C", 0.5015, 0.3333, 0.0129], ["C", 0.6674, 0.6646, 0.0122], ["C", 0.8326, 0.9987, 0.0124], ["C", 0.6662, 0.1647, 0.0127], ["C", 0.8329, 0.4983, 0.0126], ["C", 0.0004, 0.833, 0.0127], ["C", 0.9989, 0.3307, 0.0127], ["Si", 0.1664, 0.6666, 0.0513], ["Si", 0.3334, 0.9999, 0.0514], ["Si", 0.1668, 0.1667, 0.0513], ["Si", 0.3334, 0.5, 0.0512], ["Si", 0.5001, 0.833, 0.0512], ["Si", 0.5004, 0.3335, 0.0515], ["Si", 0.6667, 0.6662, 0.0512], ["Si", 0.833, 0.9998, 0.0512], ["Si", 0.6666, 0.1661, 0.0514], ["Si", 0.833, 0.4997, 0.0514], ["Si", 0.9999, 0.8332, 0.0514], ["Si", 0.9996, 0.3326, 0.0515], ["C", 0.1667, 0.5, 0.0643], ["C", 0.3333, 0.8333, 0.0643], ["C", 0.1667, 1.0, 0.0643], ["C", 0.3333, 0.3333, 0.0643], ["C", 0.5, 0.6667, 0.0643], ["C", 0.5, 0.1667, 0.0643], ["C", 0.6667, 0.5, 0.0643], ["C", 0.8333, 0.8333, 0.0643], ["C", 0.6667, 1.0, 0.0643], ["C", 0.8333, 0.3333, 0.0643], ["C", 0.0, 0.6667, 0.0643], ["C", 0.0, 0.1667, 0.0643], ["Si", 0.1667, 0.5, 0.103], ["Si", 0.3333, 0.8333, 0.103], ["Si", 0.1667, 1.0, 0.103], ["Si", 0.3333, 0.3333, 0.103], ["Si", 0.5, 0.6667, 0.103], ["Si", 0.5, 0.1667, 0.103], ["Si", 0.6667, 0.5, 0.103], ["Si", 0.8333, 0.8333, 0.103], ["Si", 0.6667, 1.0, 0.103], ["Si", 0.8333, 0.3333, 0.103], ["Si", 0.0, 0.6667, 0.103], ["Si", 0.0, 0.1667, 0.103], ["C", 0.1667, 0.6667, 0.1159], ["C", 0.3333, 0.0, 0.1159], ["C", 0.1667, 0.1667, 0.1159], ["C", 0.3333, 0.5, 0.1159], ["C", 0.5, 0.8333, 0.1159], ["C", 0.5, 0.3333, 0.1159], ["C", 0.6667, 0.6667, 0.1159], ["C", 0.8333, 0.0, 0.1159], ["C", 0.6667, 0.1667, 0.1159], ["C", 0.8333, 0.5, 0.1159], ["C", 0.0, 0.8333, 0.1159], ["C", 0.0, 0.3333, 0.1159], ["Si", 0.1667, 0.6667, 0.1546], ["Si", 0.3333, 0.0, 0.1546], ["Si", 0.1667, 0.1667, 0.1546], ["Si", 0.3333, 0.5, 0.1546], ["Si", 0.5, 0.8333, 0.1546], ["Si", 0.5, 0.3333, 0.1546], ["Si", 0.6667, 0.6667, 0.1546], ["Si", 0.8333, 0.0, 0.1546], ["Si", 0.6667, 0.1667, 0.1546], ["Si", 0.8333, 0.5, 0.1546], ["Si", 0.0, 0.8333, 0.1546], ["Si", 0.0, 0.3333, 0.1546], ["C", 1.0, 0.5, 0.1673], ["C", 0.1667, 0.8333, 0.1673], ["C", 0.0, 0.0, 0.1673], ["C", 0.1667, 0.3333, 0.1673], ["C", 0.3333, 0.6667, 0.1673], ["C", 0.3333, 0.1667, 0.1673], ["C", 0.5, 0.5, 0.1673], ["C", 0.6667, 0.8333, 0.1673], ["C", 0.5, 1.0, 0.1673], ["C", 0.6667, 0.3333, 0.1673], ["C", 0.8333, 0.6667, 0.1673], ["C", 0.8333, 0.1667, 0.1673], ["Si", 1.0, 0.5, 0.2061], ["Si", 0.1667, 0.8333, 0.2061], ["Si", 0.0, 0.0, 0.2061], ["Si", 0.1667, 0.3333, 0.2061], ["Si", 0.3333, 0.6667, 0.2061], ["Si", 0.3333, 0.1667, 0.2061], ["Si", 0.5, 0.5, 0.2061], ["Si", 0.6667, 0.8333, 0.2061], ["Si", 0.5, 1.0, 0.2061], ["Si", 0.6667, 0.3333, 0.2061], ["Si", 0.8333, 0.6667, 0.2061], ["Si", 0.8333, 0.1667, 0.2061], ["C", 0.1667, 0.6667, 0.219], ["C", 0.3333, 0.0, 0.219], ["C", 0.1667, 0.1667, 0.219], ["C", 0.3333, 0.5, 0.219], ["C", 0.5, 0.8333, 0.219], ["C", 0.5, 0.3333, 0.219], ["C", 0.6667, 0.6667, 0.219], ["C", 0.8333, 0.0, 0.219], ["C", 0.6667, 0.1667, 0.219], ["C", 0.8333, 0.5, 0.219], ["C", 0.0, 0.8333, 0.219], ["C", 0.0, 0.3333, 0.219], ["H", 0.1667, 0.6667, 0.2409], ["H", 0.3333, 0.0, 0.2409], ["H", 0.1667, 0.1667, 0.2409], ["H", 0.3333, 0.5, 0.2409], ["H", 0.5, 0.8333, 0.2409], ["H", 0.5, 0.3333, 0.2409], ["H", 0.6667, 0.6667, 0.2409], ["H", 0.8333, 0.0, 0.2409], ["H", 0.6667, 0.1667, 0.2409], ["H", 0.8333, 0.5, 0.2409], ["H", 0.0, 0.8333, 0.2409], ["H", 0.0, 0.3333, 0.2409], ["O", 0.3265, 0.6707, 0.966], ["Zn", 0.1891, 0.5044, 0.9419], ["Sc", 0.4187, 0.4309, 0.7805], ["Zn", 0.4818, 0.8055, 0.611], ["O", 0.9611, 0.0239, 0.7204], ["Zn", 0.3763, 0.3874, 0.7188], ["Zn", 0.7133, 0.8676, 0.6633], ["Zn", 0.5456, 0.0139, 0.7728], ["O", 0.6146, 0.3539, 0.8538], ["Zn", 0.0437, 0.0873, 0.6818], ["Zn", 0.1946, 0.5647, 0.7848], ["Zn", 0.3116, 0.5091, 0.8403], ["O", 0.6223, 0.9224, 0.7486], ["Sc", 0.1572, 0.7212, 0.7152], ["O", 0.7417, 0.4605, 0.6926], ["Zn", 0.6403, 0.3512, 0.6621], ["Zn", 0.4971, 0.58, 0.894], ["O", 0.1769, 0.0427, 0.6557], ["O", 0.6664, 0.3204, 0.9662], ["O", 0.9531, 0.2342, 0.7541], ["O", 0.8402, 0.4925, 0.9167], ["O", 0.5138, 0.5136, 0.5945], ["O", 0.0014, 0.0016, 0.9663], ["O", 0.2468, 0.217, 0.8688], ["O", 0.2079, 0.9316, 0.7373], ["O", 0.5, 0.4925, 0.9657], ["Zn", 0.998, 0.8715, 0.7327], ["Zn", 0.4133, 0.7724, 0.6706], ["O", 0.0289, 0.3405, 0.6435], ["O", 0.4659, 0.5473, 0.7435], ["Zn", 0.0004, 0.1575, 0.9427], ["Zn", 0.5756, 0.288, 0.7894], ["O", 0.163, 0.3338, 0.9661], ["O", 0.5413, 0.1823, 0.754], ["O", 0.1575, 0.6617, 0.7571], ["O", 0.6606, 0.8266, 0.5942], ["O", 0.8409, 0.6661, 0.9658], ["Zn", 0.1845, 0.3269, 0.891], ["Zn", 0.863, 0.2965, 0.7812], ["O", 0.8322, 0.2783, 0.8614], ["O", 0.1505, 0.4604, 0.8629], ["Zn", 0.4055, 0.2905, 0.8451], ["O", 0.7894, 0.2103, 0.706], ["O", 0.4983, 0.9941, 0.9659], ["Zn", 0.8301, 0.8775, 0.9047], ["O", 0.9907, 0.8596, 0.8943], ["Zn", 0.6603, 0.9674, 0.9429], ["O", 0.6585, 0.1952, 0.9138], ["O", 0.1975, 0.9269, 0.8535], ["O", 0.7108, 0.6863, 0.6516], ["O", 0.2108, 0.2888, 0.6923], ["O", 0.3318, 0.5739, 0.6519], ["Zn", 0.0071, 0.781, 0.8484], ["O", 0.1677, 0.8487, 0.5947], ["O", 0.4038, 0.2697, 0.8066], ["O", 0.8277, 0.0392, 0.9159], ["Zn", 0.6675, 0.6535, 0.9485], ["Zn", 0.989, 0.1665, 0.6177], ["Zn", 0.9672, 0.3764, 0.7256], ["O", 0.8852, 0.0534, 0.6586], ["O", 0.5098, 0.0259, 0.8556], ["O", 0.1604, 0.3257, 0.5951], ["O", 0.6661, 0.3358, 0.5948], ["Zn", 0.795, 0.0613, 0.7306], ["O", 0.3294, 0.4724, 0.9161], ["O", 0.8288, 0.1644, 0.9655], ["Zn", 0.351, 0.9518, 0.8313], ["Zn", 0.9802, 0.4482, 0.8406], ["O", 0.9962, 0.7565, 0.7021], ["Zn", 0.2033, 0.8582, 0.7731], ["O", 0.008, 0.3403, 0.916], ["Zn", 0.6556, 0.5408, 0.8373], ["Zn", 0.355, 0.1258, 0.7371], ["Zn", 0.0961, 0.1865, 0.7437], ["Zn", 0.9971, 0.6546, 0.9463], ["O", 0.004, 0.0122, 0.5962], ["O", 0.2945, 0.8343, 0.6865], ["Zn", 0.6917, 0.6818, 0.6122], ["Zn", 0.2011, 0.4901, 0.6182], ["Zn", 0.5078, 0.0093, 0.8933], ["O", 0.8381, 0.6653, 0.5932], ["O", 0.9926, 0.4881, 0.9668], ["O", 0.995, 0.4788, 0.8016], ["O", 0.5567, 0.7365, 0.6911], ["Sc", 0.1981, 0.0342, 0.8886], ["O", 0.5022, 0.861, 0.916], ["O", 0.3361, 0.1689, 0.5946], ["O", 0.1543, 0.661, 0.9222], ["O", 0.6923, 0.6725, 0.9083], ["O", 0.8268, 0.7273, 0.8327], ["O", 0.4561, 0.2547, 0.7054], ["O", 0.2875, 0.2594, 0.753], ["Zn", 0.5027, 0.1597, 0.9441], ["O", 0.0066, 0.5069, 0.5946], ["O", 0.3452, 0.1752, 0.9662], ["Zn", 0.1718, 0.0156, 0.6143], ["Zn", 0.7224, 0.3584, 0.8856], ["O", 0.319, 0.6562, 0.5941], ["Zn", 0.5054, 0.5654, 0.6615], ["O", 0.636, 0.5135, 0.7937], ["Sc", 0.8295, 0.3337, 0.9413], ["O", 0.314, 0.5114, 0.8016], ["O", 0.495, 0.9882, 0.5943], ["Zn", 0.6587, 0.1928, 0.8386], ["O", 0.9636, 0.5919, 0.8651], ["Sc", 0.6705, 0.3059, 0.7206], ["Zn", 0.5472, 0.7394, 0.7304], ["O", 0.0061, 0.684, 0.649], ["Zn", 0.3294, 0.337, 0.9447], ["O", 0.3667, 0.9109, 0.7949], ["Zn", 0.8531, 0.1865, 0.8917], ["O", 0.6819, 0.1864, 0.7998], ["Zn", 0.81, 0.6996, 0.7942], ["O", 0.5662, 0.9036, 0.6447], ["O", 0.4817, 0.3706, 0.6496], ["O", 0.1676, 0.8382, 0.9657], ["Zn", 0.6363, 0.0811, 0.6218], ["O", 0.335, 0.0123, 0.9177], ["Zn", 0.1669, 0.4357, 0.6748], ["Zn", 0.0747, 0.5394, 0.8912], ["O", 0.7221, 0.2495, 0.6452], ["Zn", 0.0074, 0.6795, 0.6114], ["Zn", 0.4941, 0.339, 0.6105], ["Zn", 0.1707, 0.0124, 0.9476], ["Sc", 0.3348, 0.8269, 0.9388], ["Zn", 0.8466, 0.3565, 0.6139], ["O", 0.8307, 0.4119, 0.7494], ["O", 0.4845, 0.5318, 0.8559], ["Zn", 0.8495, 0.6428, 0.6737], ["Zn", 0.8574, 0.2196, 0.6682], ["O", 0.8263, 0.1701, 0.5961], ["O", 0.1131, 0.5188, 0.7045], ["Zn", 0.8674, 0.6501, 0.8945], ["O", 0.6685, 0.8234, 0.9659], ["Zn", 0.3343, 0.2162, 0.6723], ["Zn", 0.9501, 0.584, 0.7685], ["O", 0.1657, 0.156, 0.9214], ["O", 0.9691, 0.7759, 0.7703], ["Zn", 0.1469, 0.854, 0.667]]}, "definitions": "The barrier for holes is the channel's valence edge less the insulator's, and that for electrons is the insulator's conduction edge less the channel's. By our own rule, the glass's valence edge passes over one filled level for every 20 anions, which in oxides usually puts it 0.2 to 0.7 eV under the highest, and with nitrogen can put it further. Its conduction edge passes over up to as many empty levels that are spread over fewer than ten atoms.", "run_times": ["r²SCAN and HSE06 on the channel's crystal (8 atoms): 8 s on 16 vCPUs (Intel Xeon).", "melt, quench and vibrations of the glass with PET-MAD, 6 runs (131 atoms): 2,087 to 3,070 s each on 4 vCPUs (AMD EPYC).", "r²SCAN relaxation of the glass in the DFT code, 6 runs (131 atoms): 145 to 1,230 s each on 16 vCPUs (AMD EPYC, Intel Xeon).", "levels of the glass in the DFT code, once with HSE06 and twice with dielectric-dependent PBE0, 6 runs (131 atoms): 496 to 3,375 s each on 16 vCPUs (AMD EPYC, Intel Xeon).", "melt and quench of the insulator on the channel with PET-MAD, 10 runs (307 atoms): 758 to 4,069 s each on 16 vCPUs (AMD EPYC, Intel Xeon).", "r²SCAN relaxation of the stack in the DFT code, 10 runs (403 atoms): 287 to 671 s each on 16 vCPUs (AMD EPYC, Intel Xeon)."]}